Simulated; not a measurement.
{"formula": "Y2ScP3", "space_group": "P-3m1", "property": "relaxed structure and formation energy", "method": {"name": "r²SCAN", "program": "dft", "known_error": "On compounds other than oxides and halides in our tests, it missed measured formation enthalpies by 0.06 eV per atom and volumes by 1.6% on average. Its competing phases and elements may have used any of our builds. Put on one zero, their energies agreed within 0.13 meV per atom in nine of ten, but about one magnetic run in fifty ended in another state."}, "notes": ["A learned potential took the relaxation's first steps, and DFT finished it. No distortion of lower symmetry was looked for, except any that an order of spins or orbitals brings, so the crystal may be unstable against one.", "The hull is built from a list of measured and predicted phases of these elements, in the same method. Most of those were relaxed by a learned potential and then loosely by DFT, which in a few left the potential's cell as it was.", "In our tests the cohesive energies of 22 transition metals missed by 0.4 eV per atom on average, and a compound carries its elements' errors in proportion.", "The states at the Fermi level are averaged over about 0.1 eV.", "A label such as P1 counts that element's sites, in the structure's order.", "Our list of phases has no other structure of this formula, so none was compared."], "values": {"formation_energy_eV_per_atom": -1.794, "energy_above_hull_meV_per_atom": 19, "cohesive_energy_eV_per_atom": 5.53, "band_gap_eV": 0.0, "states_at_fermi_level_per_eV_per_atom": 0.09, "unenhanced_sommerfeld_coefficient_mJ_per_K2_per_mol_of_atoms": 0.2, "density_g_per_cm3": 4.06, "volume_Å3_per_atom": 21.53, "magnetic_order": "none", "dimensions_of_bonding": 3, "is_polar": false, "nearest_neighbours_Å": {"Sc–P": 2.71, "Y–P": 2.82}, "neighbours": {"Y": "6 P at 2.82 Å [YP₆ octahedron]", "Sc": "6 P at 2.71 Å [ScP₆ octahedron, angles 87 to 93°]", "P1": "6 Y at 2.82 Å", "P2": "3 Sc at 2.71 Å and 3 Y at 2.82 Å"}, "shortest_distances_of_other_pairs_Å": {"Y–Sc": 3.88, "Y–Y": 3.94, "Sc–Sc": 3.94}, "lowest_mixture_of_other_formulas": [{"formula": "YP", "space_group": "Fm-3m", "share_of_atoms": 0.667, "formation_energy_eV_per_atom": -1.872, "structure_is_from": "the Materials Project"}, {"formula": "ScP", "space_group": "Fm-3m", "share_of_atoms": 0.333, "formation_energy_eV_per_atom": -1.693, "structure_is_from": "the Materials Project"}], "energy_above_that_mixture_meV_per_atom": 19}, "structure": {"cell": {"a": 3.937, "c": 9.625}, "sites": [["Y", "2d", "1/3", "2/3", 0.3271], ["Sc", "1a", 0, 0, 0], ["P", "1b", 0, 0, 0.5], ["P", "2d", "1/3", "2/3", 0.8464]], "relaxed_in": "r²SCAN", "before_relaxation": {"source": "a calculated one from the Open Quantum Materials Database", "space_group": "P-3m1", "cell": {"a": 3.932, "c": 9.598}, "sites": [["Y", "2d", "1/3", "2/3", 0.3269], ["Sc", "1a", 0, 0, 0], ["P", "1b", 0, 0, 0.5], ["P", "2d", "1/3", "2/3", 0.8471]]}}, "notes_on_the_results": {"notes": ["Through its 6 P, Y shares edges with 9 Y and 3 Sc, and corners with 3 Y (Y–P–Y 180°) and 3 Sc. Through its 6 P, Sc shares edges with 6 Y and 6 Sc, and corners with 6 Y.", "The formation energy is relative to hcp Y (ferromagnetic in r²SCAN, unlike the real metal; the moments lower that metal by about 40 meV per Y atom), hcp Sc (ferromagnetic in r²SCAN, unlike the real metal; the moments lower that metal by about 40 meV per Sc atom) and black P (measured enthalpies usually start from red P or else from white P, which lies higher).", "No lower state came from starting with parallel spins.", "Its electrons could fill whole bands, but these overlap the next by at least 0.76 eV."]}, "run_times": {"relaxation_and_ground_state": ["The learned potential PET-MAD, first guess at the structure, which DFT may not use (6 atoms): 14 s on 4 vCPUs (Intel Xeon).", "r²SCAN single point, 5 runs (6 atoms): from 6 s (243 k-points, light settings) to 10 s (845 k-points) on 4 vCPUs (AMD EPYC), summing to 38 s.", "r²SCAN relaxation (6 atoms, 400 k-points, 4 steps): 15 s on 4 vCPUs (AMD EPYC).", "r²SCAN single point with band energies (6 atoms, 400 k-points, bands at 235 k-points): 11 s on 4 vCPUs (AMD EPYC).", "Together these used 5.2 vCPU-minutes."]}}